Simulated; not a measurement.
{"formula": "Mn2Pd5Ga", "space_group": "Pbam", "property": "orbital make-up of the electronic states", "method": {"name": "r²SCAN, with Löwdin's projections of the states", "program": "our DFT code", "known_error": "In our tests on 61 crystals, our DFT code and VASP agreed within 0.05 eV on a centre and 1 point on a share nine times in ten, but another choice of orbitals often changes a share by 10 to 60% of itself, and typically moves a centre by 0.1 eV, or by 0.3 for an early metal's d and 0.7 for a metal's p."}, "notes": ["Our DFT code projects the states on free atoms' orbitals, made orthogonal by Löwdin's method, and our own script averages over energy, so counts and shares are approximate.", "A shell's centre is the mean energy of the middle 80% of its filled states, over all its element's atoms, and its marks are the means around their 10% and 90% points. Its count includes its share of the bonds, so a formally empty shell has one too.", "Energies are from the Fermi level, and states are counted down to −12 eV, or −17 for Ga 4s and Ga 4p. A shell may have gaps between its marks, so its centre is a mean and needn't be a level. Weight in a distant band can pull a mark far out, and the centre too.", "Densities of states are of both spins, and are converged to about 5%, except beside narrow peaks and in dips. Those at the Fermi level are averaged over about 0.1 eV, so beside a steep edge they take in its tail.", "The rest of the states lies in shells that aren't named, such as most elements' outer s, or in no orbital, as between the atoms. Most metals' empty p shells aren't projected on, so their neighbours' counts and shares take in part of that weight.", "The remaining notes are on the crystal's structure and ground state.", "r²SCAN can give a metal moments that are too large, or that the real one lacks, and can choose the wrong order."], "structure": {"cell": {"a": 5.438, "b": 10.663, "c": 4.058}, "sites": [["Mn", "4g", 0.1846, 0.1383, 0], ["Pd", "2b", 0, 0, 0.5], ["Pd", "4g", 0.1925, 0.3912, 0], ["Pd", "4h", 0.0686, 0.741, 0.5], ["Ga", "2d", 0, 0.5, 0.5]], "relaxed_in": "r²SCAN", "starting_structure": "a calculated one from the Alexandria database"}, "values": {"filled_shells": {"Mn 3d": {"electrons_per_atom": 5.4, "centre_eV": -3.21, "lower_mark_eV": -5.0, "upper_mark_eV": -1.4}, "Pd 4d": {"electrons_per_atom": 9.4, "centre_eV": -3.15, "lower_mark_eV": -5.0, "upper_mark_eV": -1.4}, "Ga 4s": {"electrons_per_atom": 1.2, "centre_eV": -7.3, "lower_mark_eV": -8.7, "upper_mark_eV": -2.0}, "Ga 4p": {"electrons_per_atom": 2.3, "centre_eV": -3.82, "lower_mark_eV": -6.0, "upper_mark_eV": -0.7}}, "states_at_the_fermi_level_per_eV_per_atom": 0.23, "mean_states_per_eV_per_atom_in_ranges_from_the_fermi_level": {"−1.5 to 0 eV": 0.73, "−0.3 to 0 eV": 0.24, "0 to 0.3 eV": 0.21, "0 to 1.5 eV": 0.38}, "shares_at_the_fermi_level_percent": {"Pd 4d": 35, "Ga 4p": 16, "Mn 3d": 13, "Ga 4s": 4, "the rest": 32}, "states_at_the_fermi_level_per_eV_per_atom_of_its_element": {"Mn 3d": 0.13, "Pd 4d": 0.13, "Ga 4s": 0.073, "Ga 4p": 0.31}}, "ground_state": {"method": "r²SCAN", "program": "our DFT code", "energy_above_hull_meV_per_atom": 0, "magnetic_order": "ferromagnetic"}, "notes_on_the_results": {"notes": ["Within 1.5 eV of the Fermi level the density of states, per eV and atom and averaged over about 0.1 eV, is highest (1.62) at −1.35 eV. Within 1.5 eV of the Fermi level it is lowest (0.19) at +0.30 eV."]}, "run_times": {"this_property": ["Our DFT code, r²SCAN single point with density of states (16 atoms, 252 k-points, 1,344-point k-mesh for the density of states, spin-polarised): 3.1 min on 16 vCPUs (Intel Xeon)."]}}